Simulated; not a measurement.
{"formula": "InAlS3", "space_group": "Cmc2_1", "property": "relaxed structure and formation energy", "method": {"name": "r²SCAN+rVV10", "program": "dft", "known_error": "On layered crystals in our tests, it missed measured formation enthalpies by 0.08 eV per atom and volumes by 1.9% on average. Its competing phases and elements may have used any of our builds. Put on one zero, their energies agreed within 0.13 meV per atom in nine of ten, but about one magnetic run in fifty ended in another state."}, "notes": ["A learned potential took the relaxation's first steps, and DFT finished it. No distortion of lower symmetry was looked for, except any that an order of spins or orbitals brings, so the crystal may be unstable against one.", "The hull is built from a list of measured and predicted phases of these elements, in the same method. Most of those were relaxed by a learned potential and then loosely by DFT, which in a few left the potential's cell as it was.", "A label such as S1 counts that element's sites, in the structure's order.", "The formation energy is relative to fcc In, fcc Al and orthorhombic S₈.", "The gap in r²SCAN+rVV10 is typically 20 to 30% too narrow, by our tests."], "values": {"formation_energy_eV_per_atom": -0.939, "energy_above_hull_meV_per_atom": 77, "cohesive_energy_eV_per_atom": 4.06, "band_gap_eV": 2.42, "gap_is_direct": false, "least_direct_gap_eV": 2.54, "density_g_per_cm3": 3.78, "volume_Å3_per_atom": 20.92, "magnetic_order": "none", "dimensions_of_bonding": 2, "is_polar": true, "nearest_neighbours_Å": {"In–S": 2.39, "Al–S": 2.4}, "neighbours": {"In": "4 S (1 at 2.39, 2 at 2.44 and 1 at 2.55 Å) [InS₄, with angles of 92, 101, 119 and 127°]", "Al": "6 S at 2.40 to 2.57 Å [AlS₆ octahedron, angles 81 to 103°]", "S1": "1 In at 2.39 Å and 2 Al at 2.40 Å", "S2": "3 Al (1 at 2.45 and 2 at 2.57 Å) and 1 In at 2.55 Å", "S3": "2 In at 2.44 Å and 1 Al at 2.44 Å"}, "shortest_distances_of_other_pairs_Å": {"In–Al": 3.49, "In–In": 3.76, "Al–Al": 3.76}, "lowest_mixture_of_other_formulas": [{"formula": "Al2S3", "space_group": "I4_1/amd", "share_of_atoms": 0.5, "formation_energy_eV_per_atom": -1.26, "structure_is_from": "the Materials Project"}, {"formula": "In2S3", "space_group": "I4_1/amd", "share_of_atoms": 0.5, "formation_energy_eV_per_atom": -0.772, "structure_is_from": "the Materials Project"}], "energy_above_that_mixture_meV_per_atom": 77}, "structure": {"cell": {"a": 3.756, "b": 18.111, "c": 6.151}, "sites": [["In", "4a", 0, 0.1163, 0], ["Al", "4a", 0, 0.3294, 0.0484], ["S", "4a", 0, 0.1085, 0.3883], ["S", "4a", 0, 0.2328, 0.7684], ["S", "4a", 0, 0.4346, 0.2968]], "relaxed_in": "r²SCAN+rVV10", "before_relaxation": {"source": "a calculated one from the Alexandria database", "space_group": "Cmc2_1", "cell": {"a": 3.78, "b": 19.413, "c": 6.198}, "sites": [["In", "4a", 0, 0.1255, 0], ["Al", "4a", 0, 0.3254, 0.049], ["S", "4a", 0, 0.1161, 0.3891], ["S", "4a", 0, 0.234, 0.7667], ["S", "4a", 0, 0.424, 0.2986]]}}, "notes_on_the_results": {"notes": ["Through its 4 S, In shares edges with 2 Al, and corners with 2 In (In–S–In 101°) and 3 Al. Through its 6 S, Al shares edges with 2 In and 2 Al, and corners with 3 In and 4 Al (Al–S–Al 133°).", "The strongest bonds, judged by their lengths, form layers, and the shortest contact between those is S–S at 3.71 Å.", "Another structure of this formula, one from the Materials Project in space group P6_1, lies 73 meV per atom below the crystal. That structure has a formation energy of −1.012 eV per atom and 23.3 Å³ per atom, and is listed with 30 atoms in its primitive cell. On its own mesh of k-points, that structure's gap is 2.9 eV in r²SCAN+rVV10.", "No moments survive from a start with parallel spins.", "The band gap is indirect, from a point near k = (0.05, 0, 0) to a point near k = (0, 1, 0.2). The least direct gap lies at Γ. Here k is in the reciprocal axes of the conventional cell."]}, "run_times": {"relaxation_and_ground_state": ["The learned potential PET-MAD, first guess at the structure, which DFT may not use (10 atoms): 13 s on 4 vCPUs (AMD EPYC).", "r²SCAN+rVV10 single point (10 atoms, 40 k-points, spin-polarised): 15 s on 4 vCPUs (AMD EPYC).", "r²SCAN+rVV10 relaxation (10 atoms, 40 k-points, 8 steps): 22 s on 4 vCPUs (AMD EPYC).", "r²SCAN+rVV10 relaxation (10 atoms, 200 k-points, 2 steps): 10 s on 16 vCPUs (AMD EPYC).", "r²SCAN+rVV10 single point with band energies, 3 runs (10 atoms, 48 k-points): from 10 s (bands at 10 k-points) to 14 s (bands at 63 k-points) on 4 vCPUs (AMD EPYC), summing to 36 s.", "Together these used 8.4 vCPU-minutes."]}}